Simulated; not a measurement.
{"formula": "GaN", "space_group": "F-43m", "property": "the optical frequencies, with the atoms that move in each", "method": {"name": "lattice dynamics at Γ, starting from the crystal as relaxed in vdW-DF-cx", "program": "VASP 6.6.1", "run_in": "vdW-DF-cx", "as_run": ["VASP calculated the vibrations at Γ from displacements in vdW-DF-cx, for the relaxed crystal."], "in_general": "The harmonic frequencies at the zone centre of the primitive cell are calculated in the ground state's own method and magnetic order, for a metal or an insulator. They leave out the longitudinal shift, anharmonicity and the rest of the zone, so they can't show that a crystal is stable. Against 15 or more crystals' measurements, r²SCAN's and HSE06's highest frequency was typically 2 or 3% off, more if soft. Our DFT code gives the force constants, or VASP the forces on displaced atoms, from which our own scripts take them. The scripts impose the crystal's symmetry and the acoustic sum rule, and find the modes."}, "notes": ["VASP calculated the vibrations at Γ from displacements in vdW-DF-cx, for the relaxed crystal."], "values": {"lowest_optical_vibration_at_Γ_in_cm⁻¹": 534, "highest_vibration_at_Γ_without_the_longitudinal_shift_in_cm⁻¹": 534}, "structure": {"cell": {"a": 4.513}, "sites": [["Ga", "4a", 0, 0, 0], ["N", "4c", 0.25, 0.25, 0.25]], "relaxed_in": "vdW-DF-cx", "starting_structure": "a calculated one from the Open Quantum Materials Database"}, "notes_on_the_results": {"notes": ["Optical vibrations at Γ in cm⁻¹: 534 (×3). Its kinetic energy is 83% N and 17% Ga. In a polar crystal these are the transverse frequencies.", "Each element's frequency in cm⁻¹, if one of its atoms moved in every primitive cell, all in step, with the other atoms held, as a root mean square over sites and directions: Ga 219 and N 488. That leaves out the forces between an atom and its own copies, the nearest 3.2 Å away, so an atom that moved alone could be far faster. The root mean square of all the frequencies at Γ, with the three acoustic ones as zero, is 378 cm⁻¹."]}, "run_times": {"this_calculation": ["VASP, vdW-DF-cx forces in one displaced cell for Γ phonons, 2 runs (2 atoms, 9×9×9 k-mesh): 22 to 26 s each on 16 vCPUs."]}}